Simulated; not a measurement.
{"material": "amorphous Hf₅₆Si₂₇Al₁₇ oxynitride with 6% N", "nominal_atomic_percent": {"Al": 5.95, "Hf": 19.59, "N": 3.9, "O": 61.12, "Si": 9.44}, "how_its_cells_were_made": "The learned potential PET-MAD-S 1.6 cooled 6 melts of about 101 atoms (starting temperature 4100 to 4500 K) at 90 to 99 K/ps, with its pressure corrected to DFT's, to 45% of their starting temperature, and then to 300 K in a few ps. VASP, in r²SCAN+rVV10 without spin, then relaxed each glass's atoms and volume at 0 K. Springs kept the hot anions from pairing. So fast a quench leaves more disorder than a real glass has, and the composition may really crystallise or unmix.", "cell": "Number 4 of 6. One cell's values scatter about the glass's.", "atoms_in_the_cell": {"Al": 6, "Hf": 20, "N": 4, "O": 61, "Si": 9}, "structure": {"method": "A learned potential's quench, last relaxed in r²SCAN+rVV10 by our DFT code.", "cubic_cell_side_angstrom": 10.921, "positions_angstrom": {"Al": [[3.62, 8.02, 2.36], [7.13, 7.15, 4.62], [3.09, 10.0, 4.12], [2.55, 3.24, 9.39], [7.65, 1.21, 8.31], [2.45, 9.67, 0.53]], "Hf": [[2.89, 8.03, 9.19], [10.04, 5.87, 4.88], [4.6, 0.42, 9.86], [10.71, 5.58, 10.57], [10.22, 10.64, 6.67], [4.71, 2.18, 4.93], [5.29, 3.4, 10.82], [8.77, 10.66, 1.9], [9.02, 7.1, 7.69], [10.28, 9.17, 9.71], [9.16, 2.89, 5.04], [5.94, 6.79, 8.74], [5.17, 0.3, 2.14], [7.07, 4.56, 6.79], [4.22, 7.63, 6.0], [6.43, 9.77, 6.96], [2.77, 5.87, 0.5], [2.47, 5.04, 3.99], [9.9, 3.15, 8.19], [1.52, 5.68, 7.1]], "N": [[3.56, 6.07, 2.52], [4.21, 2.36, 9.06], [4.86, 1.53, 0.6], [7.01, 10.51, 2.88]], "O": [[2.47, 7.91, 1.03], [9.82, 4.22, 3.81], [7.75, 5.71, 8.42], [7.32, 3.46, 5.11], [8.14, 6.33, 5.84], [1.95, 0.42, 10.86], [10.12, 1.85, 6.67], [4.83, 8.5, 7.88], [3.54, 9.86, 2.03], [9.14, 10.03, 0.09], [0.94, 4.79, 5.35], [5.6, 4.94, 1.21], [6.29, 0.51, 5.52], [1.15, 2.24, 9.11], [9.86, 7.17, 9.54], [0.42, 7.22, 3.98], [5.21, 3.47, 6.55], [3.74, 8.32, 4.09], [10.07, 8.99, 2.52], [1.06, 5.14, 1.09], [7.82, 8.43, 1.6], [6.08, 6.1, 3.72], [3.2, 4.01, 10.81], [7.39, 8.27, 7.82], [6.09, 1.87, 3.4], [5.59, 6.21, 6.73], [3.53, 9.87, 5.99], [8.21, 10.88, 7.18], [6.21, 8.48, 5.37], [4.16, 6.68, 9.88], [6.15, 0.27, 8.59], [8.65, 7.08, 3.61], [8.97, 1.56, 9.48], [0.27, 4.69, 8.51], [5.35, 7.63, 1.7], [10.73, 6.68, 6.66], [9.36, 4.32, 6.56], [9.7, 3.74, 10.41], [9.05, 1.62, 1.26], [0.06, 10.92, 8.76], [6.72, 7.63, 10.35], [3.92, 0.59, 3.84], [2.94, 4.28, 7.94], [1.21, 0.06, 6.23], [3.53, 3.47, 4.03], [1.6, 6.42, 9.76], [7.72, 2.89, 7.83], [9.75, 6.59, 1.17], [5.96, 10.0, 0.51], [5.5, 4.59, 8.86], [9.92, 8.96, 7.75], [8.71, 1.06, 4.19], [3.45, 1.55, 6.36], [1.25, 9.01, 10.14], [1.42, 9.73, 3.66], [3.18, 5.93, 5.54], [2.49, 7.49, 7.3], [10.1, 9.41, 5.07], [3.76, 9.54, 10.22], [7.21, 2.96, 10.78], [2.68, 0.08, 8.39]], "Si": [[1.4, 0.64, 9.35], [2.72, 0.18, 6.72], [4.49, 3.63, 7.98], [8.73, 2.47, 10.85], [7.1, 0.74, 4.1], [9.11, 7.62, 2.14], [6.44, 8.48, 0.72], [5.26, 6.0, 2.35], [0.14, 8.82, 3.92]]}}, "density": {"method": "The volume that VASP's r²SCAN+rVV10 gave after the learned potential's quench.", "known_error": "It was 4% from the measured density (root mean square) in 45 oxide glasses and dense films.", "g_per_cm3": 6.4}, "thermal_conductivity": {"method": "Calculated by the harmonic theory of Allen and Feldman, in r²SCAN+rVV10 without spin, by our plane-wave PAW DFT code. That relaxed the cell's atoms again at its volume, to 0.003 eV/Å, and found its force constants by perturbation theory, at 500 eV and Γ. They were interpolated to 4×4×4 wavevectors, with the long-ranged forces of the Born charges. A mode's diffusivity sums its couplings to the others by the heat flux, and we gave that sum's delta function a Gaussian's standard deviation of 1.3 meV, which is four spacings of the lower half of the modes. The modes have Bose–Einstein statistics, and the structure is frozen at every temperature. Anharmonicity, the long free paths of sound waves, any electrons' heat and a film's interfaces are left out.", "known_error": "It usually reads low, and it failed its check on films. For about 55 bulk oxide glasses at room temperature, it gave a median 0.8 of the measured value, and 0.65 to 1.1 for eight in ten. About a quarter of those were measured as diffusivities, which we multiplied by our own heat capacities. For 19 oxide and nitride films the median was 0.8 too, but that range was 0.5 to 1.6, and it predicted the changes between one laboratory's films no better than assuming none. In–Zn and In–Ga–Zn oxides read 0.45 to 0.75, and no oxide of Hf or Zr could be checked. Other temperatures are nearly unchecked, and the cold values can be much lower still, as Si₃N₄'s was at 100 K.", "at_300_k_w_per_m_k": 0.685, "along_x_y_and_z_at_300_k_w_per_m_k": [0.678, 0.69, 0.687], "by_temperature_w_per_m_k": {"100 K": 0.335, "150 K": 0.461, "200 K": 0.557, "250 K": 0.63, "300 K": 0.685, "400 K": 0.757, "500 K": 0.8, "600 K": 0.827}}, "dielectric_response": {"method": "Perturbation theory in r²SCAN+rVV10 by our DFT code, on a shifted 2×2×2 mesh, with the ions' part from the harmonic modes at Γ. One soft mode can dominate that part in a cell.", "known_error": "These weren't themselves checked against measurements. In 356 oxide cells both constants were a median 2% above those of a method in VASP, whose static constant erred by about 25% against measured oxides. That one was 1.6 to 1.8 times too high for five of nine films with much La or Zr, and only 0.4 to 0.6 of the four highest measured constants, those of Nb₂O₅, SrTa₂O₆, LaLuO₃ and a bismuth borate.", "electronic_dielectric_constant": 3.51, "static_dielectric_constant": 11.4, "mean_born_charges_e": {"Al": 2.86, "Hf": 4.66, "N": -2.61, "O": -2.14, "Si": 3.4}}, "run_times": ["r²SCAN+rVV10 relaxation, perturbation theory with a field and Allen–Feldman sums in our DFT code (100 atoms): 683 s on 16 vCPUs (AMD EPYC)."]}